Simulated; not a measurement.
{"formula": "Mn3Rh2Se8", "space_group": "C2/m", "property": "band gap", "method": {"name": "HSE06, without phonons or spin–orbit coupling", "program": "dft", "known_error": "In our tests on 44 magnetic insulators of 3d metals, HSE06 missed the measured gap, mostly an edge of absorption, by 0.7 eV on average, and was usually too wide."}, "notes": ["Whether the gap is direct is judged in the zone of the magnetic cell, which is twice as large as the crystal's primitive cell and folds its bands.", "HSE06 can hold up moments and open a false gap in a compound that is really a metal, as many with one d electron or a mixed valence are.", "The remaining notes are on the crystal's structure and ground state.", "r²SCAN can choose the wrong magnetic order, or give one to a crystal that really has none."], "structure": {"cell": {"a": 12.614, "b": 7.272, "c": 6.535, "beta": 109.35}, "sites": [["Mn", "2a", 0, 0, 0], ["Mn", "4h", 0, 0.2515, 0.5], ["Rh", "4i", 0.2512, 0, 0.5118], ["Se", "4i", 0.118, 0, 0.728], ["Se", "4i", 0.3775, 0, 0.2857], ["Se", "8j", 0.1284, 0.2403, 0.2819]], "relaxed_in": "r²SCAN", "starting_structure": "a calculated one from the Alexandria database"}, "values": {"band_gap_eV": 0.56, "gap_type": "indirect", "least_direct_gap_eV": 0.63}, "ground_state": {"method": "r²SCAN", "program": "dft", "energy_above_hull_meV_per_atom": 73, "band_gap_eV": 0.34, "magnetic_order": "antiferromagnetic"}, "run_times": {"this_property": ["HSE06 single point with band energies, 2 runs (26 atoms, 18 k-points, bands at 9 k-points, spin-polarised): 1.9 to 2.2 min each on 32 vCPUs (AMD EPYC).", "PBEsol+U single point, 6 runs (26 atoms, 4 k-points, spin-polarised): 14 to 17 s each on 4 vCPUs (AMD EPYC), summing to 95 s.", "PBEsol+U search for the lowest filling of the orbitals (26 atoms, 4 k-points, spin-polarised, light settings): 52 s on 4 vCPUs (AMD EPYC).", "Together these used 2.4 vCPU-hours."]}}